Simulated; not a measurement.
{"formula": "SiC", "space_group": "P6_3mc", "property": "Raman spectrum", "method": {"name": "harmonic modes at Γ, from force constants, Born charges and Raman tensors by perturbation theory in r²SCAN, with Placzek's formula for a powder's areas at 532 nm and 300 K, off resonance", "program": "Our DFT code, with our own scripts for the modes, their symmetries and their areas", "known_error": "In our tests on 40 insulators, half of 110 measured Raman lines were met within 1.4%, and nine in ten within 7%; the line of largest area was the one that is measured strongest in 8 of 10 crystals (whose spectra we took from memory), and no efficiency was set against a measured one."}, "notes": ["Strongest means of largest area. Widths aren't calculated, and a narrow line may stand taller.", "Only a few kinds of bond are examined in naming a mode's motion, so it may also stretch others.", "The remaining notes are on the crystal's structure and ground state.", "The gap in r²SCAN is typically 20 to 30% too narrow, by our tests."], "caution": "The crystal's structure or ground state is in some doubt; see the notes after the results.", "structure": {"cell": {"a": 3.075, "c": 5.048}, "sites": [["Si", "2b", "1/3", "2/3", 0], ["C", "2b", "1/3", "2/3", 0.3758]], "relaxed_in": "r²SCAN", "starting_structure": "a measured one from the Crystallography Open Database"}, "values": {"lines_allowed_by_symmetry": 4, "strongest_line_cm-1": 773, "strongest_line_percent_of_area": 50, "strongest_line_efficiency_1e-9_per_cm_per_sr": 74, "total_efficiency_1e-9_per_cm_per_sr": 150, "lines": [{"frequency_cm-1": 271, "symmetry": "E2", "area_percent_of_strongest": 2, "kinetic_energy_and_motion": "Si 74%, C 26%"}, {"frequency_cm-1": 764, "symmetry": "E2", "area_percent_of_strongest": 63, "kinetic_energy_and_motion": "C 74%, Si 26%; stretches Si–C"}, {"frequency_cm-1": 773, "symmetry": "A1", "area_percent_of_strongest": 100, "kinetic_energy_and_motion": "C 70%, Si 30%; stretches Si–C"}, {"frequency_cm-1": 802, "symmetry": "E1", "area_percent_of_strongest": 37, "kinetic_energy_and_motion": "C 70%, Si 30%; stretches Si–C"}], "optical_modes_by_where_symmetry_allows_them": {"Raman": "2E2", "Raman and infrared": "A1 + E1", "neither Raman nor infrared": "2B1"}, "mean_electronic_permittivity": 6.59}, "measured": ["Measured: electronic permittivity 6.51 (2H, in the basal plane).", "Measured: electronic permittivity 6.84 (along c, long-wavelength limit of Cauchy fit to measured indices)."], "ground_state": {"method": "r²SCAN", "program": "our DFT code", "energy_above_hull_meV_per_atom": 0, "magnetic_order": "none"}, "notes_on_the_results": {"notes": ["In the vibration at 773 cm⁻¹, with the largest move of an atom taken as 0.1 Å, the first-order changes of length include −0.05 to +0.14 Å for Si–C (1.88 to 1.90 Å long).", "Polar modes are given at their transverse frequencies, with only the Raman area that is scattered within about 15 cm⁻¹ of those. Their longitudinal and oblique waves scatter at other frequencies, up to 979 cm⁻¹, and are left out of the lines, the total and the shares.", "A separate calculation of its harmonic spectrum, by frozen waves, found no imaginary mode at its own wavevectors.", "The remaining notes are on the crystal's structure and ground state.", "Another structure of this formula is level with the crystal within the error of its estimate. The estimate rests on a stored DFT result in VASP's r²SCAN, shifted by a fit to the scale of our DFT code's r²SCAN. Only the shift depends on a structure that a learned potential relaxed."]}, "run_times": {"this_property": ["Our DFT code, r²SCAN DFPT Γ-point phonons, permittivity and Born charges with their ground state (4 atoms, 320 k-points, further k-points of its own for the field's response): 12 s on 4 vCPUs (AMD EPYC).", "Our DFT code, r²SCAN DFPT Raman tensors and χ⁽²⁾ with their ground state (4 atoms, 75 k-points, 847-point k-mesh for the density and further k-points of its own for the field's response): 10 s on 16 vCPUs (AMD EPYC).", "Together these used 3.5 vCPU-minutes."]}}